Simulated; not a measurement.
{"formula": "SnBiP", "space_group": "C2/m", "property": "orbital make-up of the electronic states", "method": {"name": "r²SCAN+rVV10, with Löwdin's projections of the states", "program": "our DFT code", "known_error": "In our tests on 61 crystals, our DFT code and VASP agreed within 0.05 eV on a centre and 1 point on a share nine times in ten, but another choice of orbitals often changes a share by 10 to 60% of itself, and typically moves a centre by 0.1 eV, or by 0.3 for an early metal's d and 0.7 for a metal's p."}, "notes": ["Our DFT code projects the states on free atoms' orbitals, made orthogonal by Löwdin's method, and our own script averages over energy, so counts and shares are approximate.", "A shell's centre is the mean energy of the middle 80% of its filled states, over all its element's atoms, and its marks are the means around their 10% and 90% points. Its count includes its share of the bonds, so a formally empty shell has one too.", "Energies are from the Fermi level, and states are counted down to −17 eV. A shell may have gaps between its marks, so its centre is a mean and needn't be a level. Weight in a distant band can pull a mark far out, and the centre too.", "Densities of states are of both spins, and are converged to about 5%, except beside narrow peaks and in dips. Those at the Fermi level are averaged over about 0.1 eV, so beside a steep edge they take in its tail.", "The rest of the states lies in shells that aren't named, such as most elements' outer s, or in no orbital, as between the atoms.", "These states are calculated without spin–orbit coupling, which would split Bi 6p and Sn 5p."], "values": {"filled_shells": {"Sn 5s": {"electrons_per_atom": 1.6, "centre_eV": -6.77, "lower_mark_eV": -10.1, "upper_mark_eV": -1.9}, "Sn 5p": {"electrons_per_atom": 2.3, "centre_eV": -3.43, "lower_mark_eV": -9.6, "upper_mark_eV": -0.7}, "Bi 6s": {"electrons_per_atom": 1.9, "centre_eV": -10.87, "lower_mark_eV": -12.7, "upper_mark_eV": -5.9}, "Bi 6p": {"electrons_per_atom": 3.1, "centre_eV": -2.73, "lower_mark_eV": -7.3, "upper_mark_eV": -0.6}, "P 3p": {"electrons_per_atom": 3.4, "centre_eV": -4.88, "lower_mark_eV": -10.2, "upper_mark_eV": -1.6}}, "states_at_the_fermi_level_per_eV_per_atom": 0.41, "mean_states_per_eV_per_atom_in_ranges_from_the_fermi_level": {"−1.5 to 0 eV": 0.43, "−0.3 to 0 eV": 0.41, "0 to 0.3 eV": 0.42, "0 to 1.5 eV": 0.41}, "shares_at_the_fermi_level_percent": {"Bi 6p": 42, "Sn 5p": 24, "P 3p": 15, "Sn 5s": 10, "Bi 6s": 4, "the rest": 7}, "states_at_the_fermi_level_per_eV_per_atom_of_its_element": {"Sn 5s": 0.12, "Sn 5p": 0.29, "Bi 6s": 0.043, "Bi 6p": 0.51, "P 3p": 0.18}}, "structure": {"cell": {"a": 5.005, "b": 20.691, "c": 3.253, "beta": 106.95}, "sites": [["Sn", "4g", 0, 0.1042, 0], ["Bi", "4h", 0, 0.2991, 0.5], ["P", "4i", 0.3493, 0, 0.1825]], "relaxed_in": "r²SCAN+rVV10", "starting_structure": "a calculated one from the Alexandria database"}, "ground_state": {"method": "r²SCAN+rVV10", "program": "our DFT code", "energy_above_hull_meV_per_atom": 98, "magnetic_order": "none"}, "notes_on_the_results": {"notes": ["Within 1.5 eV of the Fermi level the density of states, per eV and atom and averaged over about 0.1 eV, is highest (0.55) at the lower end of that range. Within 1.5 eV of the Fermi level it is lowest (0.36) at +0.50 eV.", "The remaining notes are on the crystal's structure and ground state.", "The crystal's relaxation began in space group P-1 with 6 atoms in the primitive cell, and ended within 0.03 Å of the higher symmetry of space group C2/m."]}, "run_times": {"this_property": ["Our DFT code, r²SCAN+rVV10 single point with density of states (6 atoms, 352 k-points, 2,058-point k-mesh for the density of states): 34 s on 16 vCPUs (AMD EPYC)."]}}